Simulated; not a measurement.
{"material": "Fm-3m NdSb(100) on Im-3m Cr(100)", "family": "joints between two conductors", "design": {"substrate": "Cr", "film": "NdSb", "fit": 1}, "method": "One abrupt interface between two stoichiometric slabs in vacuum, at 0 K, with the film strained to the substrate. Indices are on the axes of each space group's standard setting. Each crystal was relaxed beforehand in r²SCAN+rVV10 in VASP. The learned potential PET-MAD ranked its faces and endings, and with D3 chose the arrangement, and but for magnetic metals and some other magnets set the film's thinning and inner displacements and each slab's far face, which DFT holds as they are. r²SCAN+rVV10 in our DFT code (PAW, 480 eV, dipole correction) relaxed up to 6 Å on each side of the interface, and the same atoms of each slab alone, for up to three pairs of endings. The values are those of the pair with the highest work of separation less the cost of its two cuts, which is the potential's less what the bare slabs gain in DFT.", "check_against_measurements": {"summary": "The works were compared with published values for 30 pairs. The 6 pairs of solid elements, whose values rest on estimated surface energies, were 0.27 J/m² off (root mean square), but the 24 of a metal on a carbide, nitride or boride, mostly measured as liquid drops and then raised by 28% (the median by which the solid metals' calculated surface energies exceed their liquids' measured surface tensions), were 1.3 J/m² too high on average, and their differences hardly beat predicting none (1.15 against 1.26 J/m²). The work functions of 41 faces, nearly all of elements, were 0.31 eV off, and 0.11 eV too low on average. Works between other compounds, and the distance, are unchecked. About a fifth of the library was added after this comparison: most of its magnets, ordered alloys and semimetals, every crystal of over 24 atoms, and those with Pr, Nd or a noble gas.", "properties": {"work of separation": {"bar": "missed, with an error in a change of 1.18 J/m², against a bar of 0.45 and 1.44 for predicting no change", "least_change_taken_as_resolved": "1.45 J/m²"}, "contact potential": {"bar": "missed, with an error in a change of 0.41 eV, against a bar of 0.30 and 0.82 for predicting no change", "least_change_taken_as_resolved": "0.45 eV"}}}, "warnings": ["r²SCAN makes chromium's moments several times too large, and its real order is a spin-density wave, so these values needn't be real chromium's.", "The 4f electrons of Nd are held in the core, as for a trivalent atom, by pslibrary's PAW files with an added f projector that was set by agreement with VASP.", "Chromium's calculated lattice constant is 2.3% over the measured one, so the strains aren't real chromium's.", "Nothing tests how far the two crystals would react in time, or whether this interface could be grown. Other faces, endings or oxygen contents can give very different values."], "caution": "Some of these results are doubtful; see the notes after them.", "substrate": {"formula": "Cr", "space_group": "Im-3m", "lattice_lengths_A": [2.951, 2.951, 2.951], "face": "(100)", "cells_in_the_ending": 1, "outer_planes_before_relaxing": "Cr, Cr at 1.5 Å, Cr at 3.0 Å", "space_group_note": "The group is that without the spins. The cell was relaxed in a magnetic order of lower symmetry.", "bare_work_function_eV": 3.82}, "film": {"formula": "NdSb", "space_group": "Fm-3m", "lattice_lengths_A": [6.386, 6.386, 6.386], "face": "(100)", "cells_in_the_ending": 1, "outer_planes_before_relaxing": "NdSb, NdSb at 3.2 Å", "on_the_relaxed_bare_face": "each element's outermost atom lies at a depth of 0.0 Å for Sb and 0.2 Å for Nd", "note": "The lattice lengths are the unstrained crystal's, and the bare levels the strained film's.", "bare_work_function_eV": 4.0}, "fit": "2 cells of NdSb(100) on 5 of Cr(100), with [010] along [012], in 43.5 Å² and 56 atoms; the film is strained by +3.3% and +3.3% in the plane and −0.7% along its normal", "values": {"work_of_separation_J_per_m2": 1.71, "shortest_distance_across_A": 2.66, "contact_potential_eV": 0.18}, "standard_errors": {}, "definitions": {"work_of_separation_J_per_m2": "The energy to part the interface into two relaxed slabs, with the film still strained.", "shortest_distance_across_A": "The shortest distance between an atom of the substrate and one of the film.", "contact_potential_eV": "The film's work function less the substrate's, on the bare faces that join."}, "search": ["the learned potential PET-MAD, with D3's dispersion, relaxed 32 placings, and has a work of separation of 1.89 J/m² for this one", "Cr ends, before relaxing and in one cell of its face, in Cr, Cr at 1.5 Å, Cr at 3.0 Å", "NdSb ends, before relaxing and in one cell of its face, in NdSb, NdSb at 3.2 Å", "the potential has no spin, and was given V in place of Cr and La in place of Nd", "in the search, magnetic Cr kept its bulk's structure throughout"], "other_endings": [], "bonding": "shortest distance across 2.66 Å (Sb–Cr, the film's atom first); contacts within 1.17 times their covalent radii and 0.7 Å of both atoms' shortest: Sb–Cr 11.5 per nm² at 2.66–2.98 Å, Nd–Cr 9.2 per nm² at 3.08–3.11 Å", "magnetism": ["bulk Cr is antiferromagnetic, with 2.7 µB on Cr, which came lowest from 3 collinear starts in VASP's r²SCAN before it was relaxed, by 293 meV for each magnetic atom; longer and non-collinear orders weren't tried, and the real crystal's may differ", "in our DFT code's spheres, which differ from VASP's, its magnetic atoms nearest the interface have 3.0 to 3.1 µB on Cr, against 3.3 µB on Cr at the bare face; inside the slab they have 2.5 µB on Cr", "Cr's cells are counted as magnetic ones, and its slab's moments needn't cancel", "with spins started as in the bulk, the joined cell has −0.1 µB, and its parts 0.0"], "moments_of_the_structures_atoms_bohr_magnetons": [-3.28, 2.66, -2.47, 2.52, -2.49, 2.51, -2.55, 3.11, -3.29, 2.66, -2.49, 2.52, -2.52, 2.52, -2.56, 3.08, -3.28, 2.66, -2.47, 2.52, -2.49, 2.51, -2.55, 3.1, -3.28, 2.66, -2.47, 2.52, -2.49, 2.53, -2.55, 3.02, -3.28, 2.66, -2.47, 2.52, -2.49, 2.52, -2.55, 3.09, 0.0, 0.0, 0.01, -0.0, 0.01, 0.0, 0.11, -0.04, 0.0, 0.0, 0.01, 0.0, -0.0, 0.0, 0.11, -0.1], "structure": {"cell_A": [[2.951, 5.902, 0.0], [-5.902, 2.951, 0.0], [0.0, 0.0, 35.84]], "symbols": "Cr Cr Cr Cr Cr Cr Cr Cr Cr Cr Cr Cr Cr Cr Cr Cr Cr Cr Cr Cr Cr Cr Cr Cr Cr Cr Cr Cr Cr Cr Cr Cr Cr Cr Cr Cr Cr Cr Cr Cr Nd Sb Nd Sb Nd Sb Nd Sb Nd Sb Nd Sb Nd Sb Nd Sb", "substrate_atoms": 40, "positions_from_the_learned_potential_A": [[-1.48, 4.43, 6.58], [-2.95, 2.95, 8.05], [-1.48, 4.43, 9.53], [-2.95, 2.95, 11.0], [-1.48, 4.43, 12.48], [-2.95, 2.95, 13.95], [-1.48, 4.43, 15.43], [-2.95, 2.95, 16.9], [-1.48, 7.38, 6.58], [-2.95, 5.9, 8.05], [-1.48, 7.38, 9.53], [-2.95, 5.9, 11.0], [-1.48, 7.38, 12.48], [-2.95, 5.9, 13.95], [-1.48, 7.38, 15.43], [-2.95, 5.9, 16.9], [-4.43, 4.43, 6.58], [0.0, 0.0, 8.05], [-4.43, 4.43, 9.53], [0.0, 0.0, 11.0], [-4.43, 4.43, 12.48], [0.0, 0.0, 13.95], [-4.43, 4.43, 15.43], [0.0, 0.0, 16.9], [1.48, 4.43, 6.58], [-0.0, 2.95, 8.05], [1.48, 4.43, 9.53], [-0.0, 2.95, 11.0], [1.48, 4.43, 12.48], [-0.0, 2.95, 13.95], [1.48, 4.43, 15.43], [-0.0, 2.95, 16.9], [-1.48, 1.48, 6.58], [-0.0, 5.9, 8.05], [-1.48, 1.48, 9.53], [-0.0, 5.9, 11.0], [-1.48, 1.48, 12.48], [-0.0, 5.9, 13.95], [-1.48, 1.48, 15.43], [-0.0, 5.9, 16.9], [-0.1, 2.92, 29.1], [-3.06, 4.39, 29.26], [-3.05, 4.39, 25.98], [-0.11, 2.92, 25.95], [-0.11, 2.92, 22.74], [-3.06, 4.41, 22.72], [-3.08, 4.43, 19.57], [-0.15, 2.91, 19.58], [-1.58, 7.35, 29.1], [1.37, 5.87, 29.26], [1.37, 5.87, 25.98], [-1.58, 7.35, 25.95], [-1.57, 7.36, 22.73], [1.37, 5.87, 22.72], [1.4, 5.83, 19.56], [-1.51, 7.36, 18.92]], "relaxed_positions_A": [[-1.48, 4.43, 6.58], [-2.95, 2.95, 8.05], [-1.48, 4.43, 9.53], [-2.95, 2.95, 11.0], [-1.48, 4.42, 12.48], [-2.94, 2.95, 13.96], [-1.49, 4.42, 15.47], [-2.95, 2.88, 16.92], [-1.48, 7.38, 6.58], [-2.95, 5.9, 8.05], [-1.48, 7.38, 9.53], [-2.95, 5.9, 11.0], [-1.48, 7.38, 12.47], [-2.96, 5.9, 13.96], [-1.48, 7.38, 15.4], [-2.94, 5.97, 16.91], [-4.43, 4.43, 6.58], [0.0, 0.0, 8.05], [-4.43, 4.43, 9.53], [0.0, 0.0, 11.0], [-4.43, 4.43, 12.49], [0.0, 0.01, 13.96], [-4.41, 4.43, 15.47], [0.06, -0.0, 16.92], [1.48, 4.43, 6.58], [0.0, 2.95, 8.05], [1.48, 4.43, 9.53], [0.0, 2.95, 11.0], [1.47, 4.43, 12.49], [0.0, 2.95, 13.97], [1.47, 4.44, 15.47], [-0.0, 2.95, 16.93], [-1.48, 1.48, 6.58], [0.0, 5.9, 8.05], [-1.48, 1.48, 9.53], [0.0, 5.9, 11.0], [-1.47, 1.48, 12.48], [-0.0, 5.9, 13.96], [-1.47, 1.46, 15.47], [-0.08, 5.91, 16.91], [-0.08, 2.93, 28.95], [-3.03, 4.4, 29.11], [-3.03, 4.4, 25.83], [-0.08, 2.92, 25.8], [-0.08, 2.92, 22.67], [-3.04, 4.4, 22.68], [-3.05, 4.42, 19.59], [-0.1, 2.92, 19.58], [-1.56, 7.35, 28.95], [1.39, 5.87, 29.11], [1.4, 5.87, 25.83], [-1.56, 7.35, 25.8], [-1.55, 7.35, 22.66], [1.4, 5.87, 22.68], [1.42, 5.85, 19.59], [-1.52, 7.36, 19.05]], "largest_force_eV_per_A": 0.044}, "notes_on_the_results": {"warnings": ["NdSb has few states at its Fermi level, which its faces, strain or doping can therefore move, and it's calculated without spin–orbit coupling."]}, "run_times": ["structure search with the learned potential PET-MAD and D3 (56 atoms): 83 s on 16 vCPUs (AMD EPYC).", "r²SCAN+rVV10 relaxation of a slab in our DFT code, 3 runs (16 to 56 atoms): 34 to 676 s each on 16 vCPUs (AMD EPYC, Intel Xeon).", "r²SCAN+rVV10 single point of a slab in our DFT code, 2 runs (40 to 56 atoms): 99 to 536 s each on 60 vCPUs (Intel Xeon).", "r²SCAN+rVV10 single point of a slab in our DFT code (16 atoms): 25 s on 16 vCPUs (AMD EPYC)."]}